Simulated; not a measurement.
{"formula": "SrNiPd2Ga4", "space_group": "R-3m", "property": "optical response and colour of a metal", "method": {"name": "r²SCAN", "program": "dft", "known_error": "In our tests on 21 metals, its reflectance near 633 nm missed the measured one by 4 percentage points in the median, but by 19 to 28 in copper, TiN and AuAl₂, and in an earlier test by 38 in VN."}, "notes": ["The spectrum is that of independent particles, without local fields or spin–orbit coupling. The free electrons' damping isn't calculated, but taken as 0.1 eV. The transitions between bands are smeared by 0.1 eV, and their lifetimes, which would smooth peaks and dips, are left out.", "A reflectance is a flat surface's at normal incidence, and the colour is that of its mirror reflection in daylight. They and ε are means over polarisations. The film is free-standing and has that mean ε, and the sunlight is AM1.5G. The sphere is far smaller than the wavelength, and a value for a range is a mean over photon energy.", "The lowest plasmon is taken as the first energy at which ε₁ rises through zero with an ε₂ under 2, or under 5 if that zero is sharp. The strongest peak of energy loss can lie far higher. Over 8 eV ε₁ often grazes zero, so the plasmon can be many eV wide, and another zero could have counted. Its energy hasn't been tested against measurement."], "values": {"unscreened_plasma_energy_of_free_electrons_eV": 5.35, "least_unscreened_plasma_energy_over_polarisations_eV": 2.73, "polarisation_of_plasmon_and_onset": "across c", "lowest_plasmon_eV": 13.23, "interband_onset_eV": null, "reflectance_percent": {"450 nm": 47, "550 nm": 54, "633 nm": 53, "650 nm": 55}, "permittivity_at_633_nm": {"ε1": -1.5, "ε2": 11}, "interband_ε2": {"0.5 eV": 35, "0.75 eV": 48, "1 eV": 26, "1.25 eV": 16, "1.5 eV": 14, "2 eV": 12, "3 eV": 8.2, "5 eV": 5.8}, "plasmonic_quality_−ε1/ε2_at_633_nm": 0.13, "colour_CIELAB": {"L*": 77, "a*": -1, "b*": 6, "C*": 7}, "sunlight_absorbed_by_an_opaque_piece_percent": 39, "daylight_through_a_10_nm_film_percent": 34, "width_of_hyperbolic_range_eV": 0.0, "absorption_of_a_small_sphere_in_water_um2_per_um3": {"400 to 700 nm": 24, "700 to 1350 nm": 5.6}, "mean_interband_ε2_from_800_to_2500_nm": 29}, "structure": {"cell": {"a": 4.219, "c": 27.864}, "sites": [["Sr", "3a", 0, 0, 0], ["Ni", "3b", 0, 0, 0.5], ["Pd", "6c", 0, 0, 0.2304], ["Ga", "6c", 0, 0, 0.1369], ["Ga", "6c", 0, 0, 0.4096]], "relaxed_in": "r²SCAN", "starting_structure": "a calculated one from the Alexandria database"}, "ground_state": {"method": "r²SCAN", "program": "dft", "energy_above_hull_meV_per_atom": 90, "magnetic_order": "none"}, "notes_on_the_results": {"notes": ["The free electrons' plasma energy is 5.35 eV (6.3 across c and 2.7 along c). The plasmon is given for light polarised across c, where the crystal conducts best. That polarisation's ε₁ first rises through zero at 5.29 eV, but with an ε₂ of 5.1 that is too damped to count as a plasmon. The lowest zero that is sharp, or has little loss, is the plasmon at 13.23 eV.", "Up to 8 eV, the mean ε₂ of the transitions between bands has local peaks of 51 at 0.7 eV and 14 at 2.2 eV. For light polarised across c, the ε₂ of the transitions between bands is already over 1 at 0.3 eV, the lowest energy that is looked at, so no onset is given. A clear window, in which it stays under 1 just above the plasmon, is looked for only where the plasmon lies under 5 eV.", "At 633 nm, by axis, ε is −5.8 + 9.6i across c and 7.3 + 15i along c. Depending on the polarisation, it reflects 58% across c and 43% along c, a contrast of 14 points by the unrounded values.", "The absorption of a small sphere of it in water has no strong, clear peak between 0.5 and 5 eV, but rises to 69 μm² per μm³ by 5 eV. The sphere's plasmon needs ε₁ near −3.5 and a small ε₂.", "From 2.51 eV to 5.28 eV, ε₁ is negative for one polarisation and positive for another, and that is the widest of several such stretches. But to count as hyperbolic it has to be larger in size than ε₂ in both, and no such range is 0.05 eV wide. Within that stretch it comes nearest at 3.05 eV, where ε is −1.9 + 8.2i across c and 1.9 + 8.3i along c."]}, "run_times": {"this_property": ["r²SCAN single point with independent-particle optics (8 atoms, 400 k-points, 123 bands, k·p interpolation between the k-points): 73 s on 4 vCPUs (AMD EPYC)."]}}